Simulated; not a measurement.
{"formula": "MgTiRhPt", "space_group": "F-43m", "property": "optical response and colour of a metal", "method": {"name": "r²SCAN", "program": "dft", "known_error": "In our tests on 21 metals, its reflectance near 633 nm missed the measured one by 4 percentage points in the median, but by 19 to 28 in copper, TiN and AuAl₂, and in an earlier test by 38 in VN."}, "notes": ["The spectrum is that of independent particles, without local fields or spin–orbit coupling. The free electrons' damping isn't calculated, but taken as 0.1 eV. The transitions between bands are smeared by 0.1 eV, and their lifetimes, which would smooth peaks and dips, are left out.", "A reflectance is a flat surface's at normal incidence, and the colour is that of its mirror reflection in daylight. They and ε are means over polarisations. The film is free-standing and has that mean ε, and the sunlight is AM1.5G. The sphere is far smaller than the wavelength, and a value for a range is a mean over photon energy. The dip is the lowest clear local minimum from 390 to 750 nm, and its place is only rough.", "The lowest plasmon is taken as the first energy at which ε₁ rises through zero with an ε₂ under 2, or under 5 if that zero is sharp. The strongest peak of energy loss can lie far higher. Over 8 eV ε₁ often grazes zero, so the plasmon can be many eV wide, and another zero could have counted. Its energy hasn't been tested against measurement."], "values": {"unscreened_plasma_energy_of_free_electrons_eV": 4.67, "lowest_plasmon_eV": 15.38, "interband_onset_eV": null, "reflectance_percent": {"450 nm": 48, "550 nm": 46, "633 nm": 46, "650 nm": 46}, "permittivity_at_633_nm": {"ε1": 4.3, "ε2": 16}, "dip_in_reflectance": {"wavelength_nm": 420, "reflectance_percent": 45}, "interband_ε2": {"0.5 eV": 47, "0.75 eV": 49, "1 eV": 24, "1.25 eV": 16, "1.5 eV": 17, "2 eV": 15, "3 eV": 15, "5 eV": 8.1}, "colour_CIELAB": {"L*": 74, "a*": 0, "b*": -2, "C*": 2}, "sunlight_absorbed_by_an_opaque_piece_percent": 45, "daylight_through_a_10_nm_film_percent": 27, "absorption_of_a_small_sphere_in_water_um2_per_um3": {"400 to 700 nm": 13, "700 to 1350 nm": 7.1}, "mean_interband_ε2_from_800_to_2500_nm": 30}, "structure": {"cell": {"a": 6.218}, "sites": [["Mg", "4a", 0, 0, 0], ["Ti", "4b", 0.5, 0.5, 0.5], ["Rh", "4c", 0.25, 0.25, 0.25], ["Pt", "4d", 0.75, 0.75, 0.75]], "relaxed_in": "r²SCAN", "starting_structure": "a calculated one from the Alexandria database"}, "ground_state": {"method": "r²SCAN", "program": "dft", "energy_above_hull_meV_per_atom": 44, "magnetic_order": "none"}, "notes_on_the_results": {"notes": ["The mean ε₁ first rises through zero at 1.42 eV, but with an ε₂ of 16 that is too damped to count as a plasmon. The lowest zero that is sharp, or has little loss, is the plasmon at 15.38 eV.", "Up to 8 eV, the mean ε₂ of the transitions between bands has local peaks of 21 at 3.6 eV and 8.0 at 6.1 eV. It is already over 1 at 0.3 eV, the lowest energy that is looked at, so no onset is given. A clear window, in which it stays under 1 just above the plasmon, is looked for only where the plasmon lies under 5 eV.", "The absorption of a small sphere of it in water has no strong, clear peak between 0.5 and 5 eV, but rises to 66 μm² per μm³ by 5 eV. The sphere's plasmon needs ε₁ near −3.5 and a small ε₂."]}, "run_times": {"this_property": ["r²SCAN single point with independent-particle optics (4 atoms, 1,024 k-points, 65 bands, k·p interpolation between the k-points): 28 s on 4 vCPUs (AMD EPYC)."]}}